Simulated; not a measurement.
{"formula": "Tl4PbTe3", "space_group": "I4/mcm", "property": "refractive index and optical absorption", "method": {"name": "r²SCAN+rVV10 by independent particles, moved to HSE06's gap, without excitons, local fields, phonons or spin–orbit coupling", "program": "dft", "known_error": "In our test on PbTe, whose gap spin–orbit coupling nearly closes, this method falsely made it a solar cell of 28% efficiency."}, "notes": ["If p, d or f levels of Tl, Pb and Te form a band edge, spin–orbit coupling mixes them, which can brighten a weak or forbidden transition, though not one that parity forbids, and can shrink the spread between polarisations.", "The remaining notes are on the crystal's structure and ground state.", "The ground state's two gaps alone don't show whether spin–orbit coupling has inverted the bands.", "Without spin–orbit coupling, the gap in r²SCAN+rVV10 of a compound of Pb, Bi or Po can be far wider than the real one, as it is in PbTe and Bi₂Te₃.", "With spin–orbit coupling a gap in r²SCAN+rVV10 is usually too narrow, unless the bands are inverted, so it needn't be nearer the real one than the gap without."], "caution": "Some of these results are doubtful; see the notes after them.", "values": {"refractive_index_at_long_wavelengths": 4.4, "electronic_permittivity": 19.3, "refractive_index_at_589_nm": 5.92, "refractive_index_at_589_nm_by_polarisation": {"across c": 5.83, "along c": 6.08}, "birefringence_at_long_wavelengths": 0.048, "birefringence_at_589_nm": 0.251, "abbe_number": null, "onset_of_direct_absorption_at_1_per_μm_eV": 1.13, "onset_above_band_gap_eV": 0.76, "onset_of_direct_absorption_at_10_per_μm_eV": 1.41, "direct_absorption_at_589_nm_per_μm": 59, "efficiency_of_an_ideal_solar_cell_0.5_μm_thick_by_direct_absorption_percent": 4.9}, "structure": {"cell": {"a": 8.87, "c": 13.137}, "sites": [["Tl", "16l", 0.146, 0.646, 0.1605], ["Pb", "4c", 0, 0, 0], ["Te", "4a", 0, 0, 0.25], ["Te", "8h", 0.3356, 0.8356, 0]], "relaxed_in": "r²SCAN+rVV10", "starting_structure": "a measured one from the Crystallography Open Database"}, "ground_state": {"method": "r²SCAN+rVV10", "program": "dft", "energy_above_hull_meV_per_atom": 0, "magnetic_order": "none"}, "notes_on_the_results": {"notes": ["Spin–orbit coupling takes much of HSE06's gap, so this spectrum, which lacks it, may be far from the real one.", "The least direct gap is 0.37 eV, as in HSE06. That is also its band gap.", "The transition across r²SCAN+rVV10's least direct gap, at Γ, is forbidden or nearly so: its Kane energy 2|p|²/m is under 0.01 eV. The first transition at that point whose mean Kane energy is 1 eV or more lies 0.81 eV higher.", "Direct absorption that is under 1 per μm, but can still matter in a thick piece, begins at the least direct gap of 0.37 eV.", "Some polarisation reaches 1 per μm at 1.02 eV, and at 1.14 eV all of them do, a spread of 0.12 eV. By axis, it is first reached at 1.14 eV across c and 1.02 eV along c. In between, the strongest absorption falls back to 1.3 per μm, at 1.14 eV.", "Up to 7 eV, the mean ε₂, smoothed, has a peak of 36 at 2.4 eV.", "Light of 589 nm lies above the direct gap, so the index there is the real part of a complex one, which we haven't tested and which can change fast with the wavelength. The mean index doesn't rise from 656 nm to 486, where it is 5.98 and 4.40, so it has no Abbe number.", "Sunlight (AM1.5G) offers 67.4 mA/cm² above the band gap of 0.37 eV, of which a film 500 nm thick on a mirror, with no reflection at its front, absorbs 44.3. With only the radiative loss of a perfect absorber with that gap, a film's efficiency would be 4.9%.", "Spin–orbit coupling, which is left out, narrows the least direct gap by 0.29 eV, and may move the onsets by as much. A solar cell's efficiency could be far from this one.", "Spin–orbit coupling may invert these bands, which would make this spectrum's edge false.", "The onsets share the error of HSE06's gap. In our tests on 27 semiconductors to which it gave under 1 eV, HSE06 missed the measured gap by 0.2 eV on average."]}, "run_times": {"this_property": ["HSE06 single point with band energies (16 atoms, 3×3×3 k-mesh, bands at 3 k-points): 52 s on 16 vCPUs (AMD EPYC).", "r²SCAN+rVV10 single point with independent-particle optics, 2 runs (16 atoms, 75 k-points): 57 s (1 k-point for the optics, 22 empty bands) and 19 min (90 empty bands) on 4 vCPUs (AMD EPYC).", "Together these used 93 vCPU-minutes."]}}